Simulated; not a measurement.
{"formula": "SrMgZn10", "space_group": "Pmmm", "property": "relaxed structure and formation energy", "method": {"name": "r²SCAN", "program": "dft", "known_error": "On alloys and other crystals with few anions or none in our tests, it missed measured formation enthalpies by 0.05 eV per atom and volumes by 1.5% on average. Its competing phases and elements may have used any of our builds. Put on one zero, their energies agreed within 0.13 meV per atom in nine of ten, but about one magnetic run in fifty ended in another state."}, "notes": ["A learned potential took the relaxation's first steps, and DFT finished it. No distortion of lower symmetry was looked for, except any that an order of spins or orbitals brings, so the crystal may be unstable against one.", "The hull is built from a list of measured and predicted phases of these elements, in the same method. Most of those were relaxed by a learned potential and then loosely by DFT, which in a few left the potential's cell as it was.", "The states at the Fermi level are averaged over about 0.1 eV.", "A label such as Zn1 counts that element's sites, in the structure's order.", "The formation energy is relative to fcc Sr (ferromagnetic in r²SCAN, unlike the real metal; the moments lower that metal by about 8 meV per Sr atom), hcp Mg and hcp Zn.", "Our list of phases has no other structure of this formula, so none was compared."], "values": {"formation_energy_eV_per_atom": -0.131, "energy_above_hull_meV_per_atom": 87, "cohesive_energy_eV_per_atom": 1.65, "band_gap_eV": 0.0, "states_at_fermi_level_per_eV_per_atom": 0.27, "unenhanced_sommerfeld_coefficient_mJ_per_K2_per_mol_of_atoms": 0.65, "density_g_per_cm3": 6.2, "volume_Å3_per_atom": 17.09, "magnetic_order": "none", "dimensions_of_bonding": 3, "is_polar": false, "nearest_neighbours_Å": {"Zn–Zn": 2.54, "Mg–Zn": 2.85, "Sr–Zn": 3.17}, "neighbours": {"Sr": "18 Zn at 3.17 to 3.40 Å", "Mg": "18 Zn (6 at 2.85 to 2.96 and 12 at 3.36 to 3.41 Å)", "Zn1": "8 Zn (4 at 2.54 and 4 at 2.66 Å) and 4 Mg at 3.36 Å [distorted icosahedron]", "Zn2": "8 Zn (4 at 2.67 and 4 at 2.77 Å) and 4 Sr at 3.36 Å", "Zn3": "9 Zn at 2.54 to 2.98 Å, 2 Mg at 2.96 Å and 1 Sr at 3.23 Å", "Zn4": "8 Zn (4 at 2.55, 2 at 2.77 and 2 at 2.98 Å), 1 Mg at 2.85 Å and 2 Sr at 3.17 Å", "Zn5": "8 Zn at 2.55 to 2.67 Å, 2 Sr at 3.40 Å and 2 Mg at 3.41 Å [distorted icosahedron]"}, "lowest_mixture_of_other_formulas": [{"formula": "Sr4Zn51", "space_group": "R-3", "share_of_atoms": 0.444, "formation_energy_eV_per_atom": -0.219, "structure_is_from": "the Materials Project"}, {"formula": "SrZn5", "space_group": "Pnma", "share_of_atoms": 0.306, "formation_energy_eV_per_atom": -0.26, "structure_is_from": "the Materials Project"}, {"formula": "MgZn2", "space_group": "P6_3/mmc", "share_of_atoms": 0.25, "formation_energy_eV_per_atom": -0.165, "structure_is_from": "the Materials Project"}], "energy_above_that_mixture_meV_per_atom": 87}, "structure": {"cell": {"a": 4.236, "b": 5.217, "c": 9.279}, "sites": [["Sr", "1a", 0, 0, 0], ["Mg", "1g", 0, 0.5, 0.5], ["Zn", "1d", 0.5, 0, 0.5], ["Zn", "1f", 0.5, 0.5, 0], ["Zn", "2q", 0, 0, 0.3485], ["Zn", "2r", 0, 0.5, 0.1932], ["Zn", "4v", 0.5, 0.2479, 0.25]], "relaxed_in": "r²SCAN", "before_relaxation": {"source": "a calculated one from the Alexandria database", "space_group": "Pmmm", "cell": {"a": 4.332, "b": 5.297, "c": 9.368}, "sites": [["Sr", "1a", 0, 0, 0], ["Mg", "1g", 0, 0.5, 0.5], ["Zn", "1d", 0.5, 0, 0.5], ["Zn", "1f", 0.5, 0.5, 0], ["Zn", "2q", 0, 0, 0.3491], ["Zn", "2r", 0, 0.5, 0.1919], ["Zn", "4v", 0.5, 0.2478, 0.2508]]}}, "notes_on_the_results": {"notes": ["No lower state came from starting with parallel spins."]}, "run_times": {"relaxation_and_ground_state": ["The learned potential PET-MAD, first guess at the structure, which DFT may not use (12 atoms): 12 s on 4 vCPUs (AMD EPYC).", "r²SCAN single point, 5 runs (12 atoms): from 9 s (48 k-points, spin-polarised) to 19 s (432 k-points) on 4 vCPUs (AMD EPYC), summing to 64 s.", "r²SCAN relaxation, 2 runs (12 atoms): 11 s (180 k-points, 5 steps) and 14 s (432 k-points, 4 steps) on 16 vCPUs (AMD EPYC).", "r²SCAN single point with band energies (12 atoms, 210 k-points, bands at 210 k-points): 16 s on 16 vCPUs (AMD EPYC).", "Together these used 16 vCPU-minutes."]}}